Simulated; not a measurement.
{"film": "amorphous In–Ga oxide (In:Ga = 1:2)", "defect": "one added H", "series": "Added H atoms in amorphous In–Ga oxide (In:Ga = 1:2), from site to site", "method": "Plane-wave PAW DFT in our DFT code, at the one k-point (¼, ¼, ¼) and at the film's own fixed lattice. r²SCAN found the structures, with the middle of a smooth cutoff at 330 eV in the searches and then at 540 eV. HSE06, DD-PBE0 and HISS are single points at those structures, at 510 eV. DD-PBE0 has 1/ε∞ = 0.284 of exact exchange, by the film's calculated ε∞, and HISS is a double range-separated hybrid. An even number of electrons was relaxed without spin, and then tested for a lower magnetic state in r²SCAN, but in the hybrids only at saddles with a narrow gap. \"HSE06, relaxed\" is no single point, but has each structure converged again in HSE06. At each charge DFT relaxed starting structures about the site, and for a full shell that stayed there a learned potential proposed more. The lowest form at the site was taken, which needn't be the lowest in the cell. Where hops were searched, it then settled, step by step, into any lower minimum that it reaches with its electrons kept, either over less than 0.2 eV or, if that minimum is no hop away, by a way no higher than its lowest hop. Values are for the settled form unless they say otherwise. H was searched throughout one sphere, of radius 3.5 Å about an O, so its forms lie at different places. At +1 it's a hydroxyl. At −1 it was searched as H⁻ on metal, and separately as a hydroxyl beside two electrons that metals trap within 4.2 Å of the H, and a level takes the lower of those in each method unless it says otherwise. That second search mostly began by drawing two metals together as the O between them made way. It had no learned potential, hops or settling, so how fast its form arises is unknown, and charge 0 wasn't started from it. A hop moves an O or H by over 1.5 Å to another site, or changes what an H is bonded to. It keeps any trapped electrons at every minimum and saddle on its way, and in r²SCAN has a barrier back of at least 0.15 eV. Its barrier is r²SCAN's highest saddle over the start, with no zero-point energy or correction for images. Where it has several, those within 0.1 eV of that one were tested too, and some lower ones, as where its prefactor is large. Its rate adds the waiting time over any of them that lengthens the wait by a quarter or more in some method. An untested one may still be the slowest. A rate is along that one way, and counts no time in any minimum but the start. A hop's end may fall further. A single hop may be undone, so these aren't the activation energies of diffusion. Climbing-image nudged elastic bands (NEBs) ran towards the likeliest neighbouring minima. A saddle was sought at each hump, and any that converged was relaxed down both sides, until saddles, or NEBs with no hump, joined the two ends, or a few rounds had run. The lowest hops found are given, with each sort of end in turn. Rates are from harmonic transition-state theory with quantum modes and no thermal expansion, times Skodje and Truhlar's tunnelling factor for a parabolic barrier. A prefactor is one saddle's rate divided by exp(−barrier/kT), so it includes the zero-point energy, which the barrier leaves out. Every method's rate has r²SCAN's prefactor, in which any other mode within 15 cm⁻¹ of zero counts as 15. The modes are the whole cell's, at the lower cutoff. Structures and charges are r²SCAN's. In, Ga and Zn count as bonded to O within 2.65, 2.35 and 2.5 Å, and to H within 2.45, 2.2 and 2.25. A bond to O is broken or made if it passes that by 0.15 Å on both sides. Coordinates are in Å from the O, the vacant site, the H or the middle of two H.", "film's_making": "The film is modelled by 8 cubic, periodic and stoichiometric cells of 180 atoms, with no surface and no hydrogen of their own. A learned potential cooled each from a melt, at 10 K/ps from 1,900 to 700 K, at no pressure. r²SCAN relaxed the cells to zero pressure, though a cube keeps a shear stress of about 1 GPa, and aged them: it put a vacancy (neutral, and +2) or a proton at each O, or a hydride beside each metal atom, relaxed, undid that and relaxed again, and kept any form that was over 0.04 eV lower with no O–O or metal–metal bond. A wider search can still find lower ones. A sputtered or ALD film isn't made so, and its structure may differ.", "known_errors": "At 34 sites r²SCAN's search was repeated with twice the effort and another seed. Of their 50 lowest barriers, 37 stayed within 0.05 eV. The rest moved by a median of 24%, and three several-fold, mostly as the defect began in another form. At the full cutoff and with opposite finite differences, 12 hops' r²SCAN prefactors moved by 0.08 of a decade (root mean square; 20%), but the harmonic approximation itself wasn't tested. Converged again in cells eight times as large, in r²SCAN at the lower cutoff, 61 barriers moved by 0.10 eV (root mean square; 12% of their mean), and most where the defect rearranges the film widely. Nine more had saddles whose filled level lay over r²SCAN's conduction edge or within 0.3 eV of it, and at least four of those ionised. Even with their electrons kept at the defect, the nine fell by 25% on average (17% in HSE06 at those structures), and two by over 75%. At the same structures, 31 r²SCAN barriers differed in VASP by 0.05 eV (root mean square; 6%). Against the RPA at the same structures, 36 barriers of defects with H were on average 12% lower in r²SCAN, and 7 to 8% in HSE06 and DD-PBE0, while HISS's scattered by 12%. For 24 of bare vacancies, the root mean square difference was 5% in HSE06 and DD-PBE0, 10% in r²SCAN and 14% in HISS. ", "lab_check": "We found no measurement of single hops in a film, or of H⁻'s, so only H⁺'s long-range diffusion was tested. For H⁺ in crystalline In₂O₃, HSE06's diffusivity at 450 °C was 6 times the measured one, within our bar of 30 times, but its activation energy was 44% (0.21 eV) too high, which misses our bar of 25%. In amorphous InGaZnO₄, HSE06's diffusivity (a geometric mean of eight cells) was off from four measured ones by a factor of 12 (from the logarithms' root mean square), within the bar of 30, being about 12 times too low at 100 °C and 19 times too high at 400. Its activation energy was 54% (0.44 eV) over the slope through those four, which misses the bar of 25%, and the other methods' were 46 to 68% over. The search was widened after the first comparison, in which HSE06 had a factor of 14 and 61%. The four are from one study, by way of a later paper's figure, of films rich in H whose ratio we took to be 1:1:1, and don't lie on one line: deuterium's slope up to 200 °C is 0.89 eV, and H's from 300 °C is 1.29. In crystalline ZnO, where we set no bar as measured slopes disagree, HSE06's diffusivity at 300 °C was about 85 times two measured ones, which traps may lower. Models of films' anneals and transistors' drift that were built on like calculations have missed their tests against measurements.", "cell": {"atoms": "In24 Ga48 O108", "side_Å": 13.1, "film's_density_g/cm³": 5.82}, "site": "cell 4, site 93, an O that was chosen at random, apart from its cell's others", "charges": [{"charge": "+1", "start": {"hydrogen_is": "a hydroxyl", "hydrogen": [{"nearest_O_Å": 0.971, "next_O_Å": 2.31, "between_those_O_Å": 3.24, "nearest_O's_metals": "Ga at 1.92 Å (5 O), In at 2.10 Å (5 O)", "Bader_charge_e": 0.61}]}, "search": "32 relaxations at neighbouring places, 44 NEBs and 48 saddles, after pooling with another search in this cell", "hops": [{"hop": "the proton moves to another O", "saddles_on_the_way": 2, "H_moves_Å": [1.68], "film's_change": {"furthest_move": "O by 0.80 Å", "move_over_0.5_Å": "4 O", "bonds_broken": "3 Ga–O", "bonds_made": "3 Ga–O"}, "saddle": {"its_unstable_mode_moves_most": "H", "hydrogen": [{"nearest_O_Å": 1.241, "next_O_Å": 1.24, "between_those_O_Å": 2.4, "nearest_O's_metals": "Ga at 1.84 Å (4 O), In at 2.09 Å (5 O)", "Bader_charge_e": 0.63}], "atoms_within_3.5_Å_of_the_moving_H_xyz": "H 0.00 0.00 0.00; O 1.15 -0.37 -0.27; O -1.23 -0.10 -0.17; In 0.06 -1.30 -1.80; Ga -2.16 -0.37 1.41; O -0.84 0.11 2.58; O -0.93 0.26 -2.78; Ga 2.97 -0.10 -0.19; In -2.64 0.81 -1.60; O 0.96 2.53 -1.78; In -0.18 2.12 2.59; O 1.39 2.84 1.21; O 1.36 -2.38 2.15", "imaginary_wavenumber_cm⁻¹": 1209}, "end": {"hydrogen_is": "a hydroxyl", "hydrogen": [{"nearest_O_Å": 0.978, "next_O_Å": 2.02, "between_those_O_Å": 2.76, "nearest_O's_metals": "Ga at 1.92 Å (4 O), In at 2.20 Å (6 O), In at 2.52 Å (5 O)", "Bader_charge_e": 0.61}]}, "end_over_the_start_eV": {"r²SCAN": 0.56, "HSE06": 0.62, "DD-PBE0": 0.64, "HISS": 0.72, "HSE06, relaxed": 0.61}, "barrier_eV": {"r²SCAN": 0.89, "HSE06": 0.98, "DD-PBE0": 1.02, "HISS": 1.16, "HSE06, relaxed": 0.97}, "barrier's_range_across_methods": {"eV": 0.27, "percent_of_their_mean": 27}, "repeats": [{"method": "Exact exchange with RPA correlation in our DFT code, on r²SCAN's orbitals, with a screening cutoff of 200 eV and at the same k-point and structures. The program warns of so coarse a mesh, but in one InGaZnO₄ cell a 2×2×2 one moved a level and two barriers by under 0.01 eV (about 1% of a barrier).", "barrier_eV": 1.04}], "zero-point_change_eV": -0.16, "rates": {"100 °C": {"prefactor_THz": 1200.0, "log10_of_the_rate_per_second": {"r²SCAN": 3.0, "HSE06": 1.9, "DD-PBE0": 1.2, "HISS": -0.6, "HSE06, relaxed": 2.0}, "range_in_decades": 3.6, "H's_rate_over_D's": 6.4}, "250 °C": {"prefactor_THz": 200.0, "log10_of_the_rate_per_second": {"r²SCAN": 5.7, "HSE06": 4.9, "DD-PBE0": 4.4, "HISS": 3.1, "HSE06, relaxed": 5.0}, "range_in_decades": 2.6, "H's_rate_over_D's": 3.6}, "400 °C": {"prefactor_THz": 85.0, "log10_of_the_rate_per_second": {"r²SCAN": 7.3, "HSE06": 6.6, "DD-PBE0": 6.3, "HISS": 5.3, "HSE06, relaxed": 6.7}, "range_in_decades": 2.0, "H's_rate_over_D's": 2.7}}}, {"hop": "the proton moves to another O", "saddles_on_the_way": 1, "H_moves_Å": [1.37], "film's_change": {"furthest_move": "O by 0.31 Å"}, "saddle": {"its_unstable_mode_moves_most": "H", "hydrogen": [{"nearest_O_Å": 1.197, "next_O_Å": 1.28, "between_those_O_Å": 2.36, "nearest_O's_metals": "Ga at 1.94 Å (5 O), Ga at 2.08 Å (5 O), Ga at 2.23 Å (5 O)", "Bader_charge_e": 0.61}], "atoms_within_3.5_Å_of_the_moving_H_xyz": "H 0.00 0.00 0.00; O 0.82 0.19 0.85; O -0.19 -0.18 -1.25; Ga 1.63 0.13 -1.23; Ga 1.41 -1.65 1.07; O -0.42 -2.20 0.94; Ga 1.24 2.22 1.00; O -2.40 0.38 1.25; O 2.48 -1.36 -0.55; O 2.20 1.87 -0.63; O -0.16 3.09 0.10; In -1.55 -1.18 2.44; In -1.50 -0.99 -2.60; O 0.12 1.98 2.51; In -1.77 2.42 1.42", "imaginary_wavenumber_cm⁻¹": 1105}, "end": {"hydrogen_is": "a hydroxyl", "hydrogen": [{"nearest_O_Å": 0.985, "next_O_Å": 1.93, "between_those_O_Å": 2.6, "nearest_O's_metals": "Ga at 1.97 Å (5 O), Ga at 2.23 Å (5 O), Ga at 2.28 Å (5 O)", "Bader_charge_e": 0.61}]}, "end_over_the_start_eV": {"r²SCAN": 0.77, "HSE06": 0.77, "DD-PBE0": 0.77, "HISS": 0.77, "HSE06, relaxed": 0.77}, "barrier_eV": {"r²SCAN": 0.96, "HSE06": 0.98, "DD-PBE0": 1.0, "HISS": 1.06, "HSE06, relaxed": 0.98}, "barrier's_range_across_methods": {"eV": 0.11, "percent_of_their_mean": 11}, "zero-point_change_eV": -0.12, "rates": {"100 °C": {"prefactor_THz": 380.0, "log10_of_the_rate_per_second": {"r²SCAN": 1.7, "HSE06": 1.4, "DD-PBE0": 1.1, "HISS": 0.2, "HSE06, relaxed": 1.4}, "range_in_decades": 1.4, "H's_rate_over_D's": 3.9}, "250 °C": {"prefactor_THz": 110.0, "log10_of_the_rate_per_second": {"r²SCAN": 4.9, "HSE06": 4.6, "DD-PBE0": 4.4, "HISS": 3.8, "HSE06, relaxed": 4.6}, "range_in_decades": 1.0, "H's_rate_over_D's": 2.8}, "400 °C": {"prefactor_THz": 61.0, "log10_of_the_rate_per_second": {"r²SCAN": 6.6, "HSE06": 6.5, "DD-PBE0": 6.3, "HISS": 5.8, "HSE06, relaxed": 6.5}, "range_in_decades": 0.8, "H's_rate_over_D's": 2.3}}}, {"hop": "the proton moves to another O", "saddles_on_the_way": 2, "H_moves_Å": [2.88], "film's_change": {"furthest_move": "O by 0.74 Å", "move_over_0.5_Å": "2 O", "bonds_broken": "2 Ga–O", "bonds_made": "3 Ga–O"}, "saddle": {"its_unstable_mode_moves_most": "H", "hydrogen": [{"nearest_O_Å": 1.217, "next_O_Å": 1.36, "between_those_O_Å": 2.55, "nearest_O's_metals": "Ga at 2.00 Å (5 O), Ga at 2.06 Å (5 O), In at 2.30 Å (5 O)", "Bader_charge_e": 0.62}], "atoms_within_3.5_Å_of_the_moving_H_xyz": "H 0.00 0.00 0.00; O 0.08 1.00 0.68; O 0.10 -1.28 -0.46; O -0.23 1.11 -2.19; Ga 1.63 0.47 1.82; Ga 1.90 -1.54 -0.50; O 2.53 0.14 0.14; In -1.49 0.47 2.29; In 1.94 1.01 -1.95; Ga 0.43 3.02 0.42; O 1.70 -1.36 2.25; In -1.18 -2.53 -1.71; O 0.41 0.44 3.28; O -2.10 -1.51 2.16; O 2.31 -1.06 -2.23; O -2.83 -1.80 -0.61", "imaginary_wavenumber_cm⁻¹": 1296}, "end": {"hydrogen_is": "a hydroxyl", "hydrogen": [{"nearest_O_Å": 0.987, "next_O_Å": 1.88, "between_those_O_Å": 2.78, "nearest_O's_metals": "Ga at 1.97 Å (5 O), Ga at 2.02 Å (5 O), In at 2.52 Å (5 O)", "Bader_charge_e": 0.62}]}, "end_over_the_start_eV": {"r²SCAN": 0.77, "HSE06": 0.85, "DD-PBE0": 0.89, "HISS": 0.99, "HSE06, relaxed": 0.84}, "barrier_eV": {"r²SCAN": 1.39, "HSE06": 1.54, "DD-PBE0": 1.61, "HISS": 1.82, "HSE06, relaxed": 1.54}, "barrier's_range_across_methods": {"eV": 0.44, "percent_of_their_mean": 28}, "zero-point_change_eV": -0.17, "rates": {"100 °C": {"prefactor_THz": 1700.0, "log10_of_the_rate_per_second": {"r²SCAN": -3.5, "HSE06": -5.6, "DD-PBE0": -6.6, "HISS": -9.4, "HSE06, relaxed": -5.6}, "range_in_decades": 5.9, "H's_rate_over_D's": 8.6}, "250 °C": {"prefactor_THz": 200.0, "log10_of_the_rate_per_second": {"r²SCAN": 1.0, "HSE06": -0.6, "DD-PBE0": -1.2, "HISS": -3.2, "HSE06, relaxed": -0.6}, "range_in_decades": 4.2, "H's_rate_over_D's": 3.9}, "400 °C": {"prefactor_THz": 79.0, "log10_of_the_rate_per_second": {"r²SCAN": 3.5, "HSE06": 2.3, "DD-PBE0": 1.8, "HISS": 0.3, "HSE06, relaxed": 2.3}, "range_in_decades": 3.3, "H's_rate_over_D's": 2.8}}}]}, {"charge": "−1", "start": {"hydrogen_is": "H on metal", "hydrogen": [{"nearest_O_Å": 2.581, "its_metals": "In at 1.86 Å (4 O), In at 1.97 Å (5 O)", "Bader_charge_e": -0.41}]}, "search": "40 relaxations at neighbouring places, 14 NEBs and 18 saddles", "ionising": "It can give electrons to the conduction band, as it becomes a hydroxyl. In r²SCAN the lowest such way found has its top 0.99 eV over the start. That is only an upper bound, and has no rate, since the band lies well over its true edge at this k-point. That way is lower than any hop that was found at this charge, so in r²SCAN it would probably ionise first.", "hops": [{"hop": "H moves among the metals", "saddles_on_the_way": 2, "H_moves_Å": [2.31], "film's_change": {"furthest_move": "In by 1.93 Å", "move_over_0.5_Å": "1 In, 6 O and 1 Ga", "bonds_broken": "6 In–O", "bonds_made": "4 In–O and 1 Ga–O"}, "saddle": {"its_unstable_mode_moves_most": "H", "hydrogen": [{"nearest_O_Å": 2.372, "its_metals": "Ga at 1.87 Å (4 O), In at 2.28 Å (5 O), In at 2.40 Å (6 O)", "Bader_charge_e": -0.51}], "atoms_within_3.5_Å_of_the_moving_H_xyz": "H 0.00 0.00 0.00; Ga -0.57 -1.60 0.77; In -1.71 1.44 0.45; O -0.69 1.75 -1.44; O -0.23 -2.16 -0.99; In -1.03 -0.46 -2.12; O -2.12 -0.54 1.11; O 0.83 -1.27 1.95; In 1.48 0.73 1.89; O -0.05 2.03 1.53; O 0.81 -0.90 -3.11; O 2.96 -1.69 -0.69", "imaginary_wavenumber_cm⁻¹": 136}, "end": {"hydrogen_is": "H on metal", "hydrogen": [{"nearest_O_Å": 2.251, "its_metals": "In at 1.77 Å (5 O), In at 2.04 Å (5 O)", "Bader_charge_e": -0.41}]}, "end_over_the_start_eV": {"r²SCAN": 0.93, "HSE06": 0.79, "DD-PBE0": 0.78, "HISS": 0.76, "HSE06, relaxed": 0.81}, "barrier_eV": {"r²SCAN": 1.21, "HSE06": 1.11, "DD-PBE0": 1.12, "HISS": 1.19, "HSE06, relaxed": 1.11}, "barrier's_range_across_methods": {"eV": 0.1, "percent_of_their_mean": 9}, "repeats": [{"method": "Exact exchange with RPA correlation in our DFT code, on r²SCAN's orbitals, with a screening cutoff of 200 eV and at the same k-point and structures. The program warns of so coarse a mesh, but in one InGaZnO₄ cell a 2×2×2 one moved a level and two barriers by under 0.01 eV (about 1% of a barrier).", "barrier_eV": 1.17}], "zero-point_change_eV": -0.01, "rates": {"100 °C": {"prefactor_THz": 1.2, "log10_of_the_rate_per_second": {"r²SCAN": -4.3, "HSE06": -2.9, "DD-PBE0": -3.0, "HISS": -4.0, "HSE06, relaxed": -2.9}, "range_in_decades": 1.4, "H's_rate_over_D's": 1.3}, "250 °C": {"prefactor_THz": 1.0, "log10_of_the_rate_per_second": {"r²SCAN": 0.4, "HSE06": 1.3, "DD-PBE0": 1.3, "HISS": 0.5, "HSE06, relaxed": 1.3}, "range_in_decades": 1.0, "H's_rate_over_D's": 1.2}, "400 °C": {"prefactor_THz": 0.97, "log10_of_the_rate_per_second": {"r²SCAN": 2.9, "HSE06": 3.7, "DD-PBE0": 3.6, "HISS": 3.1, "HSE06, relaxed": 3.7}, "range_in_decades": 0.8, "H's_rate_over_D's": 1.1}}}, {"hop": "H moves among the metals", "saddles_on_the_way": 2, "H_moves_Å": [2.85], "film's_change": {"furthest_move": "In by 1.85 Å", "move_over_0.5_Å": "2 In, 6 O and 1 Ga", "bonds_broken": "4 In–O", "bonds_made": "4 In–O and 3 Ga–O"}, "saddle": {"its_unstable_mode_moves_most": "H", "hydrogen": [{"nearest_O_Å": 2.321, "its_metals": "Ga at 1.80 Å (5 O), In at 2.37 Å (5 O)", "Bader_charge_e": -0.49}], "atoms_within_3.5_Å_of_the_moving_H_xyz": "H 0.00 0.00 0.00; Ga 1.16 1.31 0.41; O -0.45 -1.12 -1.98; In -1.71 1.46 0.73; O 0.08 1.30 2.01; Ga 1.26 -0.66 -1.94; O -0.18 2.42 -0.47; O 2.10 -0.30 1.28; Ga 1.46 -1.99 0.74; O 2.03 1.02 -1.29; O -0.25 -2.76 0.48; O -2.66 -0.46 0.85; O 2.24 -1.99 -1.06; Ga 1.03 -0.04 3.02; In -1.62 -1.98 1.94; O 0.24 -1.68 2.85", "imaginary_wavenumber_cm⁻¹": 147}, "end": {"hydrogen_is": "H on metal", "hydrogen": [{"nearest_O_Å": 2.335, "its_metals": "Ga at 1.62 Å (4 O)", "Bader_charge_e": -0.45}]}, "end_over_the_start_eV": {"r²SCAN": 0.89, "HSE06": 0.92, "DD-PBE0": 0.96, "HISS": 1.13, "HSE06, relaxed": 0.93}, "barrier_eV": {"r²SCAN": 1.43, "HSE06": 1.45, "DD-PBE0": 1.49, "HISS": 1.69, "HSE06, relaxed": 1.39}, "barrier's_range_across_methods": {"eV": 0.3, "percent_of_their_mean": 20}, "zero-point_change_eV": -0.07, "rates": {"100 °C": {"prefactor_THz": 68.0, "log10_of_the_rate_per_second": {"r²SCAN": -5.4, "HSE06": -5.8, "DD-PBE0": -6.3, "HISS": -8.9, "HSE06, relaxed": -4.9}, "range_in_decades": 4.0, "H's_rate_over_D's": 1.3}, "250 °C": {"prefactor_THz": 46.0, "log10_of_the_rate_per_second": {"r²SCAN": -0.1, "HSE06": -0.3, "DD-PBE0": -0.7, "HISS": -2.6, "HSE06, relaxed": 0.3}, "range_in_decades": 2.9, "H's_rate_over_D's": 1.2}, "400 °C": {"prefactor_THz": 38.0, "log10_of_the_rate_per_second": {"r²SCAN": 2.9, "HSE06": 2.7, "DD-PBE0": 2.4, "HISS": 1.0, "HSE06, relaxed": 3.2}, "range_in_decades": 2.2, "H's_rate_over_D's": 1.1}}}]}], "note_on_the_runs": "A run of rough relaxations has up to four, with the time of all and the steps of the longest.", "run_times": ["rough r²SCAN relaxations of a search, in our DFT code, 20 runs (181 atoms): 124 to 824 s each on 8 vCPUs (AMD EPYC, Intel Xeon).", "rough r²SCAN bands, with their saddles and descents, in our DFT code, 58 runs (181 atoms): 132 to 2,556 s each on 8 vCPUs (AMD EPYC, Intel Xeon).", "a rough r²SCAN saddle and its descents, in our DFT code (181 atoms): 834 s on 4 vCPUs (AMD EPYC 9755).", "r²SCAN saddle search and single point, in our DFT code, 6 runs (181 atoms): 191 to 470 s each on 8 vCPUs (AMD EPYC, AMD EPYC 9755).", "single points in HSE06, DD-PBE0, HISS, with the search for lower states, in our DFT code, 10 runs (181 atoms): 42 to 68 s each on one H100.", "HSE06 saddle search and single point, in our DFT code, 5 runs (181 atoms): 29 to 60 s each on one H100.", "r²SCAN relaxation and single point, in our DFT code, 5 runs (181 atoms): 161 to 508 s each on 8 vCPUs (AMD EPYC, AMD EPYC 9755, Intel Xeon).", "HSE06 relaxation and single point, in our DFT code, 5 runs (181 atoms): 23 to 32 s each on one H100.", "the whole cell's rough r²SCAN force constants, by finite differences, in our DFT code, 11 runs (181 atoms): 204 to 242 s each on one H100.", "single point with r²SCAN, then the RPA, in our DFT code, 4 runs (181 atoms): 101 to 135 s each on one H100.", "single points in r²SCAN, HSE06, DD-PBE0, HISS, with the search for lower states, in our DFT code, 5 runs (181 atoms): 41 to 69 s each on one H100."]}